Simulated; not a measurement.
{"formula": "SrCrO4", "space_group": "P2_1/c", "property": "relaxed structure and ground state", "method": {"name": "RPBE", "program": "dft", "in_general": "The crystal is relaxed with density functional theory in a plane-wave PAW code, using RPBE, a GGA functional, with spin. DFT starts from a learned potential's guess (PET-MAD or PET-OMat) where that lies near the starting structure, and from the starting structure too where the guess goes far. A few collinear magnetic orders are tried wherever a moment survives, and the relaxation keeps the starting symmetry unless such an order lowers it. All this is at 0 K, for perfectly ordered crystals, without zero-point energy, spin–orbit coupling, a Hubbard U or long-range dispersion forces."}, "structure": {"cell": {"a": 6.944, "b": 7.627, "c": 8.864, "beta": 125.73}, "sites": [["Sr", "4e", 0.1869, 0.1532, 0.2788], ["Cr", "4e", 0.3062, 0.6605, 0.1967], ["O", "4e", 0.1241, 0.6666, 0.6187], ["O", "4e", 0.1883, 0.5053, 0.2515], ["O", "4e", 0.3348, 0.5934, 0.033], ["O", "4e", 0.4223, 0.2125, 0.124]], "relaxed_in": "RPBE", "starting_structure": "a measured one from the Crystallography Open Database", "before_relaxation": {"space_group": "P2_1/c", "cell": {"a": 6.741, "b": 7.375, "c": 8.591, "beta": 126.77}, "sites": [["Sr", "4e", 0.1699, 0.159, 0.2719], ["Cr", "4e", 0.3108, 0.6649, 0.1977], ["O", "4e", 0.1177, 0.6627, 0.6201], ["O", "4e", 0.2022, 0.5055, 0.2584], ["O", "4e", 0.3275, 0.6012, 0.0256], ["O", "4e", 0.4105, 0.2179, 0.1224]]}}, "values": {"volume_Å3_per_atom": 15.88, "density_g_per_cm3": 3.55, "formation_energy_eV_per_atom": -2.305, "band_gap_eV": 2.76, "least_direct_gap_eV": 2.78, "magnetic_order": "none"}, "measured": ["Measured at an unlisted temperature: a = 6.741 Å, b = 7.375 Å, c = 8.591 Å and β = 126.77° (Effenberger and Pertlik, Zeitschrift für Kristallographie, 1986; COD 9014695). The relaxed volume is 11.4% larger. In the measured cell, the relaxed fractional coordinates put every atom within 0.11 Å of its measured place."], "notes_on_the_results": {"notes": ["Relaxed SrCrO₄: space group P2_1/c, 24 atoms in the primitive cell, 15.88 Å³ per atom, 3.55 g/cm³", "Neighbours: Sr has 9 O at 2.64 to 3.11 Å [1 more O at 3.58 Å]. Cr has 4 O (1 at 1.65, 2 at 1.66 and 1 at 1.67 Å) [CrO₄ tetrahedron, angles 105 to 112°]. O1 has 1 Cr at 1.67 Å and 3 Sr (1 at 2.73, 1 at 2.86 and 1 at 3.11 Å). O2 has 1 Cr at 1.66 Å and 2 Sr at 2.70 and 2.71 Å. O3 has 1 Cr at 1.66 Å and 2 Sr at 2.64 and 2.75 Å. O4 has 1 Cr at 1.65 Å and 2 Sr at 2.69 and 2.72 Å. The shortest Sr–Cr distance is 3.40 Å.", "Formation energy: −2.305 eV per atom, from fcc Sr (space group Fm-3m, ferromagnetic in RPBE, unlike the real metal), antiferromagnetic bcc Cr (space group Im-3m) and O₂ molecules.", "Magnetism: no moments survive from a start with parallel spins.", "Band gap (RPBE): 2.76 eV, indirect, from the zone-boundary point k = (0.5, 0, 0) to a point near k = (0.11, 0.08, 0.22). The least direct gap is 2.78 eV, at Γ. Here k is in the reciprocal axes of the conventional cell."]}, "run_times": {"this_calculation": ["The learned potential PET-OMat, first guess at the structure, which DFT may not use (24 atoms): 11 s on 4 vCPUs (AMD EPYC).", "RPBE single point (24 atoms, 36 k-points, spin-polarised): 16 s on 4 vCPUs (AMD EPYC).", "RPBE single point (24 atoms, 120 k-points): 10 s on 16 vCPUs (AMD EPYC).", "RPBE relaxation (24 atoms, 36 k-points, 9 steps): 8 s on 16 vCPUs (AMD EPYC).", "RPBE single point with band energies, 2 runs (24 atoms, 24 k-points): 8 s (bands at 35 k-points) and 9 s (bands at 73 k-points) on 16 vCPUs (AMD EPYC).", "Together these used 11 vCPU-minutes."]}}